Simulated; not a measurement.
{"material": "amorphous SiO₂/largely crystalline HfO₂ with an oxide layer of 50% Mg and 50% Tm, at 3.6×10¹⁴ cations/cm²", "family": "thinner and thicker dipole layers between amorphous silica and largely crystalline hafnia", "design": {"dopant": "Mg", "codopant": "Tm", "share": 50, "cations": 4}, "added_cations_1e14_per_cm2": {"Mg": 1.81, "Tm": 1.81}, "method": "Learned potentials made this structure. NEP89 quenched the two films, and PET-MAD relaxed them, and then, with every mass set to 25 u, melted the middle of the stack at 5000 K, held it at 3200 K for 4.5 ps, cooled it to 1400 K in 9 ps and then to 100 K, and relaxed it. r²SCAN in our DFT code at 500 eV (PAW, Γ point, dipole correction) then relaxed it for up to 12 steps, towards 0.12 eV/Å. Atoms tagged 0 stayed where the potentials put them, and those tagged 2 moved as one body. The undoped stacks' and crystalline oxides' values were calculated beforehand in our DFT code, with the same PAW files. A threshold shift is the vacuum step of a blank, which is the same stack with a layer of HfO₂, less this stack's. The learned potential is poor for open 4f shells, so it melted Lu in place of Tm, and only the DFT relaxation tells the two apart. There Tm is trivalent, with its 4f electrons held in the core, so their levels are left out of the gap. The blank's layer has as many cations as this one. What HSE06 adds to the blank is taken from a blank with eight. No cell was tested for whether bonds still join the silica to the hafnia.", "check_against_measurements": "At this dose the method failed its check. With La, Al and Y, mean shifts from the blank were 0.165 V off, where predicting no shift gives 0.166, though the three came out in the measured order. From the stack with no layer, which wasn't the check's zero, they were 0.05 V off. The measured values were interpolated or scaled from other doses, and the other elements and quantities are unchecked at this one. Measured with Mg alone, in other stacks: −0.2 V (Ritzenthaler et al., ICICDT 2015) and −0.5 V (Sato et al., VLSI Symposium 2008), both at unknown doses. No measured shift was compared for Tm.", "limits": "There is no silicon channel, gate metal or fixed charge, and the layer was put at the interface by hand. The potentials have no explicit long-range electrostatics. PET-MAD's energies favour large dipoles more than r²SCAN's do, so it probably exaggerates differences between layers. The slab's free faces can set its gap. The melt's height is fixed by an assumed volume for each oxide, which the added thickness mostly repeats.", "note": "This is one small glass. Its step scatters from glass to glass by 0.6 to 1.2 V, depending on the layer, so only the mean of many is a prediction. A state's shares are as our DFT code divides it among the atoms, and another division would give other shares.", "caution": "Some of these results are doubtful; see the notes after them.", "zero_of_the_shifts": "The blank only adds HfO₂ to HfO₂, which should shift nothing, yet its vacuum step lies 0.21 ± 0.05 V from that of the stack with no layer, for an unknown cause. So the zero of these shifts is unsure by about that much, and those from the blank were mostly more negative than the measured ones.", "threshold_shift_of_all_cells_V": {"mean": -0.26, "standard_error": 0.084, "cells": 127, "mean_from_the_stack_with_no_layer": -0.047}, "r2SCAN": {"vacuum_step_hafnia_less_silica_eV": -1.622, "slab_gap_eV": 4.258, "highest_filled_state_shares": {"O": 0.95, "Si": 0.03, "Hf": 0.0, "Tm": 0.0, "Mg": 0.02}, "lowest_empty_state_shares": {"O": 0.4, "Si": 0.0, "Hf": 0.59, "Tm": 0.0, "Mg": 0.0}, "threshold_shift_V": -0.038, "largest_force_left_eV_per_angstrom": 0.103, "dopants": {"Mg": {"effective_coordination_number": 4.39, "oxygen_bond_angstrom": 2.038, "share_of_its_oxygens_on_Si": 0.78, "share_of_its_oxygens_on_Hf": 0.67}, "Tm": {"effective_coordination_number": 5.19, "oxygen_bond_angstrom": 2.203, "share_of_its_oxygens_on_Si": 0.27, "share_of_its_oxygens_on_Hf": 0.82}}, "Si_O_Si_bridges": 40, "oxygens_on_one_Si": 16, "O_O_bonds": 0}, "structure_from_the_learned_potentials": {"cell_angstrom": [10.5, 10.5, 28.0], "elements": "O Si O O O O Si O O O Si O O O Si O O Si O Si O Si O O O Si O Si Si O Si Si O O O O Si O O O O O Si O O O O O Si Si Si Si O O O O O O O O Si O O Si Si Si O O Si O Si O O Hf O Hf Hf Hf Hf O Hf O Hf Hf O O Hf O Hf O Hf O Hf O O Hf O O O Hf O Hf O O O O O O O O O O Hf O O O O O O O O O O O Hf Hf Hf O Hf O O Hf O O O O Hf O Hf O Hf O O O O Tm O Tm O O Mg Mg O", "tags": "010100001001101001000101011101000010001111011110110101011011111010010011112211221221121212112222111112212221122121222111122212211112121112222121111111111", "positions_angstrom": [[2.121, 7.28, 5.424], [7.925, 0.486, 11.446], [10.264, 1.556, 8.159], [8.76, 3.691, 16.436], [2.691, 8.242, 7.914], [8.355, 8.876, 6.979], [4.831, 10.38, 6.308], [0.05, 10.174, 6.199], [9.111, 10.472, 12.454], [6.27, 8.581, 8.547], [0.687, 0.964, 6.936], [4.812, 8.04, 14.033], [1.32, 2.149, 10.057], [10.127, 7.461, 5.796], [3.442, 7.176, 13.742], [0.096, 8.623, 8.211], [5.405, 4.219, 6.574], [6.287, 5.435, 10.082], [1.073, 3.748, 7.764], [0.381, 2.865, 8.919], [3.674, 9.359, 5.73], [2.842, 1.53, 13.768], [3.021, 3.514, 5.901], [7.703, 9.7, 10.42], [0.8, 4.905, 5.441], [9.297, 5.042, 15.781], [8.429, 6.028, 14.894], [8.544, 3.568, 10.692], [0.868, 6.426, 6.008], [7.357, 4.27, 9.796], [1.425, 3.586, 6.189], [3.498, 0.993, 8.531], [4.831, 1.484, 5.834], [4.603, 10.494, 7.901], [8.318, 1.929, 10.814], [6.742, 6.724, 6.817], [9.913, 8.779, 6.749], [4.023, 2.496, 8.133], [3.476, 0.751, 10.104], [2.569, 1.933, 12.242], [8.257, 8.032, 13.265], [8.696, 4.37, 12.051], [6.857, 8.356, 7.061], [5.409, 4.941, 11.361], [6.471, 6.168, 13.405], [9.836, 3.762, 9.71], [6.988, 6.915, 10.414], [1.055, 6.288, 7.627], [5.378, 5.086, 12.96], [6.573, 8.53, 10.143], [1.317, 7.613, 8.517], [1.464, 8.449, 11.483], [0.813, 2.128, 5.786], [1.566, 10.088, 11.303], [2.126, 0.716, 7.678], [6.556, 0.674, 12.296], [3.805, 0.248, 13.797], [6.137, 9.443, 6.065], [10.411, 9.213, 14.385], [1.58, 7.574, 10.117], [2.131, 1.083, 10.944], [1.42, 1.439, 14.522], [5.725, 3.706, 13.782], [5.452, 5.758, 7.188], [9.541, 9.016, 13.065], [3.242, 7.932, 6.396], [4.287, 6.706, 6.581], [5.376, 8.846, 11.202], [4.372, 2.923, 6.59], [5.309, 5.519, 8.794], [5.107, 3.132, 15.168], [10.466, 8.154, 12.013], [5.887, 10.113, 17.316], [5.334, 9.799, 12.959], [2.502, 3.441, 20.554], [4.253, 4.855, 21.04], [6.879, 7.541, 14.9], [9.267, 8.266, 18.293], [4.252, 10.102, 21.054], [6.007, 5.967, 20.76], [6.187, 8.328, 18.346], [9.501, 3.437, 20.558], [0.752, 4.852, 21.04], [2.461, 8.7, 18.431], [2.46, 4.605, 16.764], [2.502, 0.715, 20.758], [7.395, 0.076, 16.159], [4.251, 8.728, 22.526], [9.546, 0.957, 18.537], [7.748, 3.48, 22.513], [4.071, 0.72, 17.29], [8.092, 9.893, 18.85], [9.503, 2.186, 22.142], [2.502, 8.689, 20.57], [4.249, 3.483, 22.511], [0.753, 10.101, 21.054], [8.008, 2.146, 18.402], [7.958, 8.609, 16.568], [7.742, 7.244, 18.839], [1.165, 6.377, 16.383], [2.762, 9.711, 16.712], [7.754, 4.853, 21.044], [0.752, 6.287, 22.571], [9.394, 0.436, 16.59], [4.253, 1.044, 22.57], [5.999, 3.443, 20.556], [6.0, 8.69, 20.57], [2.389, 1.883, 16.941], [7.684, 4.691, 18.977], [0.753, 1.043, 22.572], [0.755, 3.481, 22.511], [0.814, 4.706, 18.978], [2.503, 7.434, 22.15], [4.251, 4.742, 18.863], [7.758, 6.287, 22.574], [9.502, 0.71, 20.763], [6.004, 0.715, 20.76], [2.334, 6.753, 17.913], [5.813, 7.008, 16.569], [5.709, 1.756, 15.887], [6.68, 9.658, 14.576], [9.504, 5.965, 20.756], [9.5, 8.686, 20.569], [4.252, 6.288, 22.57], [4.151, 5.923, 17.299], [7.751, 10.1, 21.056], [6.003, 2.191, 22.141], [5.186, 4.228, 16.37], [2.399, 3.31, 18.423], [0.36, 2.396, 18.333], [3.551, 2.777, 14.631], [2.503, 2.191, 22.14], [4.396, 7.559, 18.569], [2.501, 5.967, 20.755], [9.722, 5.898, 17.191], [3.941, 10.063, 18.95], [9.443, 4.026, 18.391], [7.753, 1.042, 22.576], [9.504, 7.433, 22.15], [0.753, 8.728, 22.526], [6.004, 7.436, 22.151], [0.477, 8.207, 17.045], [7.748, 8.727, 22.527], [4.272, 2.217, 18.562], [0.594, 9.901, 18.908], [6.138, 3.325, 18.366], [2.587, 7.931, 12.566], [0.845, 10.296, 15.819], [2.592, 7.005, 15.119], [3.9, 5.653, 13.369], [1.692, 3.225, 15.502], [8.38, 6.068, 12.796], [0.324, 4.803, 15.189]]}, "structure_after_r2SCAN": {"cell_angstrom": [10.5, 10.5, 28.0], "elements": "O Si O O O O Si O O O Si O O O Si O O Si O Si O Si O O O Si O Si Si O Si Si O O O O Si O O O O O Si O O O O O Si Si Si Si O O O O O O O O Si O O Si Si Si O O Si O Si O O Hf O Hf Hf Hf Hf O Hf O Hf Hf O O Hf O Hf O Hf O Hf O O Hf O O O Hf O Hf O O O O O O O O O O Hf O O O O O O O O O O O Hf Hf Hf O Hf O O Hf O O O O Hf O Hf O Hf O O O O Tm O Tm O O Mg Mg O", "tags": "010100001001101001000101011101000010001111011110110101011011111010010011112211221221121212112222111112212221122121222111122212211112121112222121111111111", "positions_angstrom": [[2.121, 7.28, 5.424], [7.786, 0.502, 11.462], [10.264, 1.556, 8.159], [8.453, 3.7, 16.292], [2.691, 8.242, 7.914], [8.355, 8.876, 6.979], [4.831, 10.38, 6.308], [0.05, 10.174, 6.199], [8.916, 10.512, 12.544], [6.27, 8.581, 8.547], [0.687, 0.964, 6.936], [4.586, 8.075, 13.963], [1.359, 2.177, 10.006], [10.127, 7.461, 5.796], [3.229, 7.189, 13.713], [0.096, 8.623, 8.211], [5.405, 4.219, 6.574], [6.249, 5.408, 10.087], [1.073, 3.748, 7.764], [0.381, 2.865, 8.919], [3.674, 9.359, 5.73], [2.614, 1.532, 13.728], [3.021, 3.514, 5.901], [7.629, 9.686, 10.461], [0.8, 4.905, 5.441], [8.977, 5.056, 15.639], [8.099, 6.078, 14.811], [8.496, 3.558, 10.695], [0.868, 6.426, 6.008], [7.316, 4.248, 9.781], [1.425, 3.586, 6.189], [3.498, 0.993, 8.531], [4.831, 1.484, 5.834], [4.603, 10.494, 7.901], [8.24, 1.928, 10.838], [6.742, 6.724, 6.817], [9.913, 8.779, 6.749], [4.023, 2.496, 8.133], [3.46, 0.723, 10.106], [2.488, 1.96, 12.195], [8.038, 8.065, 13.207], [8.599, 4.416, 12.026], [6.857, 8.356, 7.061], [5.297, 4.901, 11.301], [6.2, 6.204, 13.333], [9.809, 3.718, 9.731], [6.948, 6.887, 10.459], [1.055, 6.288, 7.627], [5.136, 5.107, 12.879], [6.519, 8.506, 10.154], [1.317, 7.613, 8.517], [1.288, 8.49, 11.448], [0.813, 2.128, 5.786], [1.467, 10.12, 11.256], [2.126, 0.716, 7.678], [6.357, 0.695, 12.208], [3.599, 0.27, 13.798], [6.137, 9.443, 6.065], [10.261, 9.099, 14.338], [1.521, 7.581, 10.123], [2.096, 1.085, 10.905], [1.145, 1.439, 14.38], [5.433, 3.726, 13.718], [5.452, 5.758, 7.188], [9.345, 9.01, 13.028], [3.242, 7.932, 6.396], [4.287, 6.706, 6.581], [5.278, 8.804, 11.161], [4.372, 2.923, 6.59], [5.309, 5.519, 8.794], [4.799, 3.196, 15.109], [10.254, 8.239, 11.888], [5.435, 10.128, 17.157], [5.112, 9.842, 12.866], [2.06, 3.543, 20.436], [3.81, 4.957, 20.922], [6.59, 7.59, 14.837], [8.863, 8.379, 18.196], [3.809, 10.204, 20.936], [5.564, 6.069, 20.642], [5.794, 8.385, 18.218], [9.058, 3.539, 20.44], [0.309, 4.955, 20.922], [2.046, 8.742, 18.323], [2.033, 4.639, 16.659], [2.059, 0.817, 20.64], [6.993, 0.168, 16.088], [3.808, 8.83, 22.408], [9.12, 1.054, 18.428], [7.306, 3.582, 22.395], [3.655, 0.774, 17.195], [7.64, 10.001, 18.722], [9.06, 2.288, 22.024], [2.059, 8.791, 20.452], [3.806, 3.585, 22.393], [0.311, 10.203, 20.936], [7.587, 2.243, 18.288], [7.591, 8.686, 16.495], [7.364, 7.338, 18.76], [0.793, 6.454, 16.256], [2.375, 9.747, 16.61], [7.312, 4.955, 20.926], [0.309, 6.389, 22.453], [8.997, 0.504, 16.485], [3.81, 1.146, 22.452], [5.557, 3.545, 20.438], [5.557, 8.792, 20.452], [1.914, 1.898, 16.848], [7.258, 4.778, 18.85], [0.31, 1.145, 22.454], [0.312, 3.584, 22.393], [0.384, 4.794, 18.873], [2.06, 7.536, 22.032], [3.828, 4.843, 18.738], [7.315, 6.389, 22.456], [9.059, 0.812, 20.645], [5.562, 0.817, 20.642], [1.922, 6.789, 17.816], [5.475, 7.064, 16.482], [5.433, 1.856, 15.853], [6.417, 9.729, 14.47], [9.061, 6.067, 20.638], [9.058, 8.788, 20.451], [3.81, 6.39, 22.452], [3.741, 6.013, 17.155], [7.308, 10.202, 20.938], [5.56, 2.293, 22.023], [4.813, 4.326, 16.271], [1.954, 3.375, 18.306], [-0.057, 2.48, 18.263], [3.254, 2.792, 14.621], [2.06, 2.294, 22.022], [3.974, 7.657, 18.419], [2.058, 6.069, 20.637], [9.38, 5.913, 17.049], [3.502, 10.155, 18.846], [9.02, 4.112, 18.273], [7.31, 1.144, 22.458], [9.061, 7.535, 22.032], [0.31, 8.83, 22.408], [5.562, 7.538, 22.033], [0.114, 8.268, 16.991], [7.305, 8.829, 22.409], [3.834, 2.303, 18.422], [0.153, 10.009, 18.787], [5.706, 3.411, 18.251], [2.331, 7.979, 12.606], [0.485, 10.375, 15.77], [2.458, 6.947, 15.137], [3.65, 5.688, 13.228], [1.326, 3.266, 15.362], [8.099, 6.119, 12.695], [-0.003, 4.88, 15.016]]}, "notes_on_the_results": {"known_limit": "Where our DFT code holds a lanthanide's 4f shell in the core, it uses pslibrary's PAW files with an added f projector. That projector was set by agreement with VASP, so a repeat in VASP isn't wholly independent. "}, "run_times": ["melt and quench of 2 cells with the learned potential PET-MAD, 64 runs (153 atoms): 1,889 to 3,567 s each on 4 vCPUs (AMD EPYC, Intel Xeon).", "r²SCAN relaxation in our DFT code, 128 runs (153 atoms): 100 to 646 s each on 16 vCPUs (AMD EPYC, Intel Xeon).", "HSE06 single point in our DFT code, 4 runs (153 atoms): 414 to 759 s each on 16 vCPUs (AMD EPYC)."]}